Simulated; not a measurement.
{"formula": "Fe2(CO3)3", "space_group": "R3", "property": "band gap and magnetic moments under pressure", "method": {"name": "r²SCAN+U (U = 2.5 eV on Fe), from cells of slightly less and more volume with the shape and atoms relaxed, at 0 K", "program": "dft", "known_error": "In our tests of r²SCAN on nine mostly stiff crystals without moments, the gap's dE/d ln V was on average 1.0 eV from the measured one and its dE/dP 7 meV per GPa, though a soft crystal's error per GPa can be many times that, and those tests say nothing of a magnet's slopes."}, "notes": ["The remaining notes are on the crystal's structure and ground state.", "In our tests on oxides, the gap in r²SCAN with a U missed measured ones by 0.5 eV on average, and was about as often too wide as too narrow.", "r²SCAN+U can choose the wrong magnetic order, or give one to a crystal that really has none."], "values": {"gap_slope_with_pressure_meV_per_GPa": 21.7, "gap_slope_with_log_volume_eV": -1.26, "least_direct_gap_slope_with_log_volume_eV": -1.27, "log_moment_slope_with_log_volume": 0.04, "hydrostatic_bulk_modulus_GPa": 58.0}, "structure": {"cell": {"a": 12.268, "c": 7.663}, "sites": [["Fe", "3a", 0, 0, 0], ["Fe", "9b", 0.0417, 0.4584, 0.8715], ["C", "9b", 0.005, 0.2003, 0.8493], ["C", "9b", 0.1812, 0.1304, 0.3294], ["O", "9b", 0.053, 0.3733, 0.4257], ["O", "9b", 0.0516, 0.8176, 0.3251], ["O", "9b", 0.0888, 0.5184, 0.6264], ["O", "9b", 0.1476, 0.0639, 0.8316], ["O", "9b", 0.1508, 0.0567, 0.1941], ["O", "9b", 0.2106, 0.0949, 0.4694]], "relaxed_in": "r²SCAN+U (U = 2.5 eV on Fe)", "starting_structure": "a calculated one from the Materials Project"}, "ground_state": {"method": "r²SCAN+U", "program": "dft", "energy_above_hull_meV_per_atom": 55, "band_gap_eV": 2.35, "magnetic_order": "antiferromagnetic"}, "notes_on_the_results": {"notes": ["With 2% less and more volume (steps of 0.02 in ln V), and the shape and atoms relaxed, in the same magnetic order, the pressure changes by +1.20 and −1.12 GPa, which is a bulk modulus of 58.0 GPa. Each 1% of volume changes a by 0.36% and c by 0.27%.", "The r²SCAN+U gap changes by +23 meV when squeezed and by −27 meV when stretched, so dE/d ln V is −1.26 eV and dE/dP is 21.7 meV per GPa.", "The gap stays direct, so the least direct gap has nearly the same slope.", "The integral of the spin density's size, which is 0.69 μB per atom, changes by −0.08% when squeezed and by +0.08% when stretched, so d ln m/d ln V is 0.04."]}, "run_times": {"this_property": ["r²SCAN+U relaxation in a fixed cell, 5 runs (56 atoms, 54 k-points, spin-polarised): from 62 s (2 steps) to 2.3 min (6 steps) on 16 vCPUs (AMD EPYC), summing to 8.6 min.", "r²SCAN+U single point with band energies, 3 runs (56 atoms, 54 k-points, bands at 12 k-points, spin-polarised): 39 to 43 s each on 16 vCPUs (AMD EPYC), summing to 2.1 min.", "Together these used 2.8 vCPU-hours."]}}